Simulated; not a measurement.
{"formula": "CuTiTe2", "space_group": "P2_1/m", "property": "Bader charges", "method": {"name": "r²SCAN, with Bader's analysis of the density", "program": "our DFT code", "known_error": "In our tests on over 100 crystals, our DFT code's and VASP's mean charges of an element differed by 0.01 e in the median, and by about 0.3 e at most, in perchlorates, where our DFT code's match a calculation with all the electrons."}, "notes": ["Sites are numbered by element in the order of the structure's list, and are given only where an element's atoms differ by 0.05 e or more.", "A Bader charge is not an oxidation state: in a salt it's usually smaller, and in an alloy it also counts how the atoms share the space.", "Our own script averages the atoms' charges, and gives any maximum of the density on a bond between two like atoms of a non-metal or metalloid to those atoms.", "Electrons between the atoms, as in an electride, count as an atom's unless the density has a maximum there.", "The values leave out spin–orbit coupling.", "The remaining notes are on the crystal's structure and ground state.", "r²SCAN can give a metal moments that are too large, or that the real one lacks, and can choose the wrong order."], "values": {"mean_charges_e": {"Cu": 0.15, "Ti": 1.4, "Te": -0.77}, "charges_of_unlike_sites_e": {"Te1": -0.86, "Te2": -0.69}, "mean_basin_volumes_Å3": {"Cu": 14.8, "Ti": 11.8, "Te": 33.7}}, "structure": {"cell": {"a": 6.938, "b": 3.992, "c": 7.186, "beta": 109.17}, "sites": [["Cu", "2e", 0.1016, 0.25, 0.0959], ["Ti", "2e", 0.305, 0.25, 0.5065], ["Te", "2e", 0.5005, 0.25, 0.2302], ["Te", "2e", 0.9943, 0.25, 0.7116]], "relaxed_in": "r²SCAN", "starting_structure": "a calculated one from the Alexandria database"}, "ground_state": {"method": "r²SCAN", "program": "our DFT code", "energy_above_hull_meV_per_atom": 25, "magnetic_order": "ferromagnetic"}, "run_times": {"this_property": ["Our DFT code, r²SCAN single point with Bader charges (8 atoms, 480 k-points, spin-polarised): 49 s on 16 vCPUs (AMD EPYC)."]}}